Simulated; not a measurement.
{"formula": "CaScAuZn", "space_group": "P4mm", "property": "Bader charges", "method": {"name": "r²SCAN, with Bader's analysis of the density", "program": "our DFT code", "known_error": "In our tests on over 100 crystals, our DFT code's and VASP's mean charges of an element differed by 0.01 e in the median, and by about 0.3 e at most, in perchlorates, where our DFT code's match a calculation with all the electrons."}, "notes": ["A Bader charge is not an oxidation state: in a salt it's usually smaller, and in an alloy it also counts how the atoms share the space.", "Our own script averages the atoms' charges, and gives any maximum of the density on a bond between two like atoms of a non-metal or metalloid to those atoms.", "Electrons between the atoms, as in an electride, count as an atom's unless the density has a maximum there.", "The values leave out spin–orbit coupling."], "structure": {"cell": {"a": 3.477, "c": 7.04}, "sites": [["Ca", "1a", 0, 0, 0], ["Sc", "1a", 0, 0, 0.5039], ["Au", "1b", 0.5, 0.5, 0.7095], ["Zn", "1b", 0.5, 0.5, 0.2903]], "relaxed_in": "r²SCAN", "starting_structure": "a calculated one from the Alexandria database"}, "values": {"mean_charges_e": {"Ca": 1.34, "Sc": 1.55, "Au": -1.69, "Zn": -1.2}, "mean_basin_volumes_Å3": {"Ca": 14.6, "Sc": 11.7, "Au": 31.4, "Zn": 27.4}}, "ground_state": {"method": "r²SCAN", "program": "our DFT code", "energy_above_hull_meV_per_atom": 46, "magnetic_order": "none"}, "run_times": {"this_property": ["Our DFT code, r²SCAN single point with Bader charges (4 atoms, 2,400 k-points): 26 s on 4 vCPUs (AMD EPYC)."]}}